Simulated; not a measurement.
{"formula": "KSiBO4", "space_group": "P31c", "property": "effective masses", "method": {"name": "r²SCAN without spin–orbit coupling or phonons, as the bare bands' conductivity masses, averaged over each edge's carriers at 300 K", "program": "The DFT code and BoltzTraP2 26.3.1", "known_error": "In our tests against HSE06 with spin–orbit coupling, r²SCAN's mean masses were 8% off for the electrons of 12 semiconductors and 13% off for the holes of nine, which were mostly too light."}, "notes": ["A carrier's mass is the harmonic mean over directions.", "The distance to the next band is the least at one k-point, among the states within 0.1 eV of the edge.", "The remaining notes are on the crystal's structure and ground state.", "The gap in r²SCAN is typically 20 to 30% too narrow, by our tests."], "structure": {"cell": {"a": 4.811, "c": 8.133}, "sites": [["K", "2a", 0, 0, 0], ["Si", "2b", "1/3", "2/3", 0.2017], ["B", "2b", "1/3", "2/3", 0.8215], ["O", "2b", "1/3", "2/3", 0.0033], ["O", "6c", 0.0183, 0.4109, 0.764]], "relaxed_in": "r²SCAN", "starting_structure": "a calculated one, made by putting other elements into a structure from the Materials Project or the Crystallography Open Database and relaxing it with the learned potential PET-OMat"}, "values": {"electron_mass_mₑ": 0.54, "electron_masses_by_direction_mₑ": {"in the ab plane": 0.53, "along c": 0.55}, "electron_density_of_states_mass_mₑ": 0.53, "effective_density_of_conduction_states_at_300_K_per_cm3": 9.8e+18, "conduction_bottom_at": "Γ", "distance_to_the_next_conduction_band_eV": 1.9, "hole_mass_mₑ": 2.3, "hole_masses_by_direction_mₑ": {"in the ab plane": 6.2, "along c": 1.0}, "hole_density_of_states_mass_mₑ": 4.9, "effective_density_of_valence_states_at_300_K_per_cm3": 2.7e+20, "valence_top_at": "Γ", "distance_to_the_next_valence_band_eV": 0.0}, "ground_state": {"method": "r²SCAN", "program": "dft", "energy_above_hull_meV_per_atom": 25, "magnetic_order": "none"}, "notes_on_the_results": {"notes": ["Two bands meet at the valence top, to within 5 meV."]}, "run_times": {"this_property": ["r²SCAN single point with band energies (14 atoms, 75 k-points, bands at 50 k-points): 22 s on 4 vCPUs (Intel Xeon).", "r²SCAN single point with band energies, 4 runs (14 atoms, 75 k-points): from 9 s to 19 s (both of those: bands at 320 k-points) on 16 vCPUs, summing to 55 s.", "BoltzTraP2, band interpolation and Boltzmann transport (14 atoms, 5 bands, 493 irreducible k-points): 5 s on 4 vCPUs (AMD EPYC).", "Together these used 16 vCPU-minutes."]}}